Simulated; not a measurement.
{"formula": "AcSbF8", "space_group": "P2_1/m", "property": "Mössbauer parameters", "of": {"nucleus": "121Sb"}, "method": {"name": "r²SCAN", "program": "dft", "known_error": "In our tests its isomer shifts missed 16 measured ones by 0.5 mm/s on average, and its quadrupole couplings missed 83 measured ones of various elements, three of them Sb's, by 10% in the median."}, "notes": ["The parameters are for atoms at rest. Velocities are for the γ ray of 37.13 keV. The coupling is eQVzz, for the ground level's tabulated quadrupole moment Q of −543 mb (Stone, IAEA, INDC(NDS)-0833, 2021).", "The isomer shift is against InSb, from the density at the nucleus by a straight line that is fitted to the measured shifts of 16 sites. In our tests that line put InSb itself at +0.47 mm/s, and not at zero. How well it ranks similar crystals hasn't been tested.", "Spin–orbit coupling is left out, which can move the gradients at and beside Sb. In our tests it moved some heavy elements' by next to nothing, and Bi's in Bi₂Se₃ by over half.", "The remaining notes are on the crystal's structure and ground state.", "The gap of a halide in r²SCAN is typically 25 to 35% too narrow, by our tests."], "values": {"sites": {"Sb": {"isomer_shift_mm_per_s": 10.07, "quadrupole_coupling_mm_per_s": 2.6, "Vzz_1e21_V_per_m2": -5.92, "asymmetry": 0.23, "Vzz_axis": "towards a neighbouring F"}}}, "structure": {"cell": {"a": 6.494, "b": 7.019, "c": 7.487, "beta": 105.45}, "sites": [["Ac", "2e", 0.0856, 0.25, 0.4087], ["Sb", "2e", 0.6937, 0.25, 0.8067], ["F", "2e", 0.4599, 0.25, 0.905], ["F", "2e", 0.5139, 0.25, 0.5611], ["F", "2e", 0.8813, 0.25, 0.0515], ["F", "2e", 0.9436, 0.25, 0.7192], ["F", "4f", 0.1984, 0.5232, 0.6053], ["F", "4f", 0.286, 0.0205, 0.2016]], "relaxed_in": "r²SCAN", "starting_structure": "a guess, made by putting other elements into another crystal's structure, and relaxing or resizing it with learned potentials"}, "ground_state": {"method": "r²SCAN", "program": "dft", "energy_above_hull_meV_per_atom": 0, "magnetic_order": "none"}, "notes_on_the_results": {"notes": ["By Löwdin's projections, Sb's valence shell holds 0.87 s and 1.44 p electrons, of which the p orbital along the axis of Vzz holds 0.48 electrons, and the two across it 0.48 each on average. These counts move charge from anions to cations, so they compare only between sites with like neighbours, and to about 0.03 electron. In our tests an imbalance of under 0.2 electron followed the gradient poorly. In a few test crystals an s electron was worth about −19 mm/s of shift, and a p electron +1."]}, "run_times": {"this_property": ["r²SCAN single point with electric field gradients (20 atoms, 120 k-points): 25 s on 16 vCPUs (Intel Xeon).", "r²SCAN single point (20 atoms, 120 k-points): 37 s on 16 vCPUs (Intel Xeon).", "Together these used 17 vCPU-minutes."]}}